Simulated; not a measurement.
{"formula": "C8H10N4OS2", "space_group": "P2_1", "property": "spin–orbit splittings at the band edges", "method": {"name": "r²SCAN with spin–orbit coupling", "program": "dft", "known_error": "In our tests on 11 semiconductors with no atom heavier than tellurium, r²SCAN's split-off energies were typically 5% under the measured ones (in Carrier and Wei, arXiv:cond-mat/0403409), while its gaps are usually too narrow, and its spin splittings have had only one test against measurement (Sakano et al., arXiv:1205.3005)."}, "notes": ["The bands, and so the gap, were made self-consistent with spin–orbit coupling, with no atom moved.", "Coordinates of k are in the reciprocal axes of the conventional cell."], "caution": "The crystal's structure or ground state is in some doubt; see the notes after the results.", "structure": {"cell": {"a": 3.837, "b": 6.358, "c": 20.817, "beta": 92.53}, "sites": [["C", "2a", 0.0474, 0, 0.3065], ["C", "2a", 0.0836, 0.8593, 0.4182], ["C", "2a", 0.085, 0.5583, 0.8564], ["C", "2a", 0.1637, 0.8364, 0.354], ["C", "2a", 0.2375, 0.3247, 0.2102], ["C", "2a", 0.317, 0.5376, 0.4393], ["C", "2a", 0.4097, 0.5188, 0.3756], ["C", "2a", 0.4377, 0.2652, 0.9334], ["H", "2a", 0.0413, 0.5014, 0.5652], ["H", "2a", 0.0382, 0.4341, 0.2252], ["H", "2a", 0.3249, 0.8494, 0.2366], ["H", "2a", 0.2428, 0.2556, 0.9698], ["H", "2a", 0.3454, 0.3801, 0.1657], ["H", "2a", 0.4418, 0.3099, 0.2478], ["H", "2a", 0.3856, 0.8963, 0.0564], ["H", "2a", 0.3759, 0.4116, 0.4732], ["H", "2a", 0.4509, 0.8818, 0.6406], ["H", "2a", 0.4189, 0.6173, 0.0684], ["O", "2a", 0.1336, 0.6497, 0.6787], ["N", "2a", 0.0899, 0.1155, 0.199], ["N", "2a", 0.1514, 0.9658, 0.2461], ["N", "2a", 0.1598, 0.7085, 0.4612], ["N", "2a", 0.3337, 0.6688, 0.3327], ["S", "2a", 0.1457, 0.7204, 0.9178], ["S", "2a", 0.2312, 0.2945, 0.8549]], "relaxed_in": "r²SCAN+rVV10", "starting_structure": "a measured one from the Crystallography Open Database"}, "values": {"r²SCAN_gap_without_the_coupling_eV": 1.54, "r²SCAN_gap_with_the_coupling_eV": 1.54, "valence_top_at": "zone-boundary point k = (0, 0, 0.5)", "conduction_bottom_at": "zone-boundary point k = (0, 0, 0.5)", "valence_spin_splitting_meV": 0, "valence_spin_splitting_coefficient_α_eV_Å": "under 0.05", "conduction_spin_splitting_meV": 0, "conduction_spin_splitting_coefficient_α_eV_Å": "under 0.05"}, "ground_state": {"method": "r²SCAN+rVV10", "program": "dft", "energy_above_hull_meV_per_atom": 255, "magnetic_order": "none"}, "notes_on_the_results": {"notes": ["Without the coupling, neither edge is a threefold level that lies clear of the other bands, so no split-off energy is given.", "Spins at the valence edge: the band's two branches lie within 1 meV of each other. Near Γ they have no splitting that is linear in k, or one with a coefficient under 0.05 eV Å. The fit gives about 0.027, which is too small to be resolved here.", "Spins at the conduction edge: the band's two branches lie within 1 meV of each other. Near the zone-boundary point k = (0, 0, 0.5) they have no splitting that is linear in k, or one with a coefficient under 0.05 eV Å.", "The remaining notes are on the crystal's structure and ground state.", "Its volume ends 7% smaller and its cell's a ends 6% shorter than in the measured structure from which it began. The calculation leaves out thermal and zero-point expansion.", "In our tests on crystals of molecules, so narrow a gap in r²SCAN+rVV10 was typically 25 to 40% narrower than HSE06's, which may itself be too narrow."]}, "run_times": {"this_property": ["r²SCAN single point (50 atoms, 18 k-points): 21 s on 4 vCPUs (AMD EPYC).", "r²SCAN single point (50 atoms, 80 k-points): 17 s on 16 vCPUs (AMD EPYC).", "r²SCAN single point with band energies, 2 runs (50 atoms, 18 k-points): 11 s (bands at 12 k-points) and 23 s (bands at 59 k-points) on 16 vCPUs (AMD EPYC).", "r²SCAN+SOC single point with band energies (50 atoms, 18 k-points, with a search for the band edges over many further k-points): 89 s on 16 vCPUs (AMD EPYC).", "Together these used 39 vCPU-minutes."]}}